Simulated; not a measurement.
{"material": "amorphous SiO₂/largely crystalline HfO₂ with an oxide layer of 75% Sc and 25% Mo", "family": "dipole layers between amorphous silica and largely crystalline hafnia", "design": {"dopant": "Sc", "codopant": "Mo", "share": 25}, "added_cations_1e14_per_cm2": {"Mo": 1.81, "Sc": 5.44}, "method": "Learned potentials made this structure. NEP89 quenched the two films, and PET-MAD relaxed them, and then, with every mass set to 25 u, melted the middle of the stack at 5000 K, held it at 3200 K for 4.5 ps, cooled it to 1400 K in 9 ps and then to 100 K, and relaxed it. r²SCAN at 500 eV (PAW, Γ point, dipole correction) then relaxed it for up to 12 steps, towards 0.12 eV/Å. Atoms tagged 0 stayed where the potentials put them, and those tagged 2 moved as one body. The undoped stacks' and crystalline oxides' values were calculated beforehand in the DFT code, with the same PAW files. A threshold shift is the vacuum step of a blank, which is the same stack with a layer of HfO₂, less this stack's.", "check_against_measurements": "This method missed its check: for six elements, differences between mean shifts were 0.32 V off, where 0.25 was allowed and predicting no change gives 0.44. That supports a large change's direction, and not its size. The other quantities are unchecked. No measured shift was compared for Mo. Measured with Sc alone, in other stacks: −0.05 V for a whole film of its oxide, with fixed charge taken out (Adachi et al., ECS Transactions 11(4), 157, 2007).", "limits": "There is no silicon channel, gate metal or fixed charge, and the layer was put at the interface by hand. The potentials have no explicit long-range electrostatics. PET-MAD's energies favour large dipoles more than r²SCAN's do, so it probably exaggerates differences between layers. The slab's free faces can set its gap. The melt's height is fixed by an assumed volume for each oxide, which the added thickness mostly repeats.", "note": "This is one small glass. Its step scatters from glass to glass by 0.6 to 1.2 V, depending on the layer, so only the mean of many is a prediction. A state's shares are as the DFT code divides it among the atoms, and another division would give other shares.", "zero_of_the_shifts": "The blank only adds HfO₂ to HfO₂, which should shift nothing, yet its vacuum step lies 0.26 ± 0.05 V from that of the stack with no layer, for an unknown cause. So the zero of these shifts is unsure by about that much, and those from the blank were mostly more negative than the measured ones. This layer's mean shift is negative from the blank and positive from the stack with no layer, so the calculation doesn't show which way it moves a threshold.", "threshold_shift_of_all_cells_V": {"mean": -0.052, "standard_error": 0.078, "cells": 125, "mean_from_the_stack_with_no_layer": 0.204}, "r2SCAN": {"vacuum_step_hafnia_less_silica_eV": -0.939, "slab_gap_eV": 1.921, "highest_filled_state_shares": {"Si": 0.0, "O": 0.96, "Hf": 0.04, "Sc": 0.0, "Mo": 0.0}, "lowest_empty_state_shares": {"Si": 0.0, "O": 0.37, "Hf": 0.02, "Sc": 0.03, "Mo": 0.58}, "threshold_shift_V": -0.755, "largest_force_left_eV_per_angstrom": 0.101, "dopants": {"Mo": {"effective_coordination_number": 4.38, "oxygen_bond_angstrom": 1.801, "share_of_its_oxygens_on_Si": 0.11, "share_of_its_oxygens_on_Hf": 0.56}, "Sc": {"effective_coordination_number": 5.17, "oxygen_bond_angstrom": 2.096, "share_of_its_oxygens_on_Si": 0.31, "share_of_its_oxygens_on_Hf": 0.65}}, "Si_O_Si_bridges": 41, "oxygens_on_one_Si": 14, "O_O_bonds": 0}, "structure_from_the_learned_potentials": {"cell_angstrom": [10.5, 10.5, 29.0], "elements": "Si O O O O O Si O O O O O Si Si O Si O O O Si O O O Si O Si Si Si O O Si Si O Si Si Si O O O Si Si O Si O O Si O O O O O Si O Si O O O O Si O Si O Si O O O O O O O O O O O O O O O Hf Hf O O O O O Hf Hf Hf Hf O O O O O O O Hf O Hf Hf O Hf O Hf Hf O O O O O Hf O O O O O O Hf O O O Hf O O Hf Hf O Hf O O Hf O Hf Hf O Hf O O O O O O Hf Hf O Sc O O Mo Sc O O O O Sc Mo O O O O O O O O Sc Sc Sc", "tags": "11011111001111111000010010000111011000100000100000101010101000101110011111122212122121211121221121222221222111211212211212111112221221221112221111111111111111111111111", "positions_angstrom": [[0.156, 2.989, 11.182], [2.755, 5.294, 12.966], [5.498, 1.942, 7.617], [7.572, 6.626, 17.535], [2.185, 2.645, 17.434], [3.578, 8.028, 9.663], [2.547, 6.884, 9.218], [3.21, 9.371, 14.076], [8.62, 5.064, 6.518], [3.021, 6.167, 7.824], [3.475, 0.578, 11.994], [10.435, 2.296, 12.637], [4.951, 8.648, 10.244], [0.439, 1.603, 13.991], [4.296, 4.151, 11.241], [5.694, 3.476, 11.704], [6.96, 4.221, 11.031], [2.45, 4.68, 5.615], [6.457, 4.384, 7.846], [3.416, 8.642, 6.078], [3.221, 0.674, 7.257], [8.243, 5.686, 9.113], [1.993, 8.897, 6.874], [6.089, 3.212, 6.795], [0.619, 2.694, 15.278], [8.752, 9.887, 7.14], [2.376, 6.126, 6.309], [6.188, 8.374, 7.629], [5.011, 3.895, 5.792], [3.623, 1.814, 9.711], [2.769, 4.678, 11.456], [4.469, 1.003, 10.814], [9.232, 0.253, 5.84], [8.288, 5.05, 10.588], [2.025, 3.403, 15.997], [0.744, 7.982, 7.401], [3.233, 3.182, 7.61], [9.786, 8.64, 7.312], [1.09, 7.559, 8.932], [7.53, 5.58, 7.633], [8.826, 3.444, 6.419], [0.48, 1.343, 7.458], [0.002, 1.269, 5.898], [3.533, 9.895, 5.048], [2.416, 5.814, 10.392], [3.462, 3.5, 6.011], [7.404, 2.807, 5.947], [4.726, 8.61, 7.012], [8.807, 0.345, 8.459], [3.287, 2.171, 5.104], [0.725, 7.836, 13.555], [3.953, 1.818, 8.159], [1.929, 0.943, 13.978], [2.821, 0.724, 5.651], [1.686, 3.502, 11.214], [9.991, 2.781, 5.491], [9.992, 0.356, 14.341], [9.069, 2.975, 7.961], [8.93, 7.274, 16.899], [6.768, 6.92, 7.211], [9.789, 1.638, 8.518], [0.836, 6.633, 6.471], [3.447, 0.427, 13.602], [7.237, 9.408, 6.966], [4.994, 10.246, 9.998], [10.376, 1.902, 10.005], [4.783, 1.009, 14.23], [3.229, 7.18, 5.397], [1.272, 0.677, 5.137], [9.611, 4.198, 10.914], [0.105, 4.923, 14.016], [6.163, 8.226, 9.246], [8.873, 5.384, 20.276], [2.54, 7.384, 18.453], [7.176, 3.834, 18.847], [10.036, 5.377, 23.903], [1.979, 5.383, 23.942], [7.548, 3.635, 22.134], [1.476, 6.266, 14.354], [0.831, 0.128, 23.523], [0.79, 2.468, 19.614], [10.074, 3.627, 21.945], [1.981, 8.876, 23.942], [1.694, 4.979, 16.296], [4.781, 5.389, 23.884], [7.959, 0.277, 19.568], [3.412, 8.882, 22.407], [6.004, 5.014, 17.732], [2.522, 3.632, 19.423], [0.712, 10.386, 16.484], [4.783, 1.888, 23.886], [0.934, 4.929, 19.054], [10.073, 7.129, 21.946], [4.822, 7.134, 21.925], [4.517, 9.62, 17.838], [9.757, 7.475, 18.343], [8.664, 5.385, 22.43], [9.605, 3.626, 17.449], [8.664, 1.885, 22.43], [0.832, 7.13, 23.524], [7.55, 7.137, 22.134], [6.072, 0.137, 23.517], [4.781, 8.886, 23.881], [9.473, 4.211, 15.492], [0.833, 3.628, 23.524], [2.293, 0.129, 22.124], [4.821, 3.632, 21.929], [4.545, 3.898, 18.64], [6.156, 6.334, 19.673], [3.627, 2.047, 20.264], [6.074, 3.636, 23.517], [8.569, 2.022, 20.312], [3.282, 5.339, 20.324], [7.221, 5.387, 23.947], [3.865, 8.801, 20.351], [2.296, 3.632, 22.127], [10.037, 8.885, 23.902], [0.989, 6.42, 17.746], [5.752, 4.215, 15.897], [1.983, 1.878, 23.942], [7.223, 9.809, 17.78], [6.074, 7.136, 23.514], [4.717, 6.592, 17.639], [8.232, 8.912, 20.269], [4.208, 6.953, 19.662], [8.01, 7.01, 19.637], [5.348, 8.848, 15.608], [3.413, 1.881, 22.41], [7.224, 1.888, 23.952], [7.546, 0.138, 22.136], [0.939, 1.036, 18.097], [7.221, 8.888, 23.948], [3.412, 5.384, 22.41], [6.2, 2.356, 15.024], [2.293, 7.132, 22.123], [8.664, 8.887, 22.428], [2.271, 0.046, 18.977], [9.398, 0.632, 18.186], [1.634, 7.676, 16.033], [4.82, 0.135, 21.929], [10.041, 1.879, 23.898], [10.072, 0.125, 21.943], [9.574, 3.638, 19.421], [4.12, 0.11, 19.651], [3.748, 6.722, 14.876], [4.829, 8.091, 13.716], [5.715, 1.917, 11.282], [3.251, 3.351, 15.002], [5.903, 10.25, 16.643], [3.609, 7.916, 16.675], [6.054, 1.002, 19.551], [8.306, 6.338, 11.647], [5.329, 1.444, 16.789], [5.087, 8.34, 11.798], [4.403, 4.857, 14.361], [7.441, 6.596, 13.248], [5.722, 6.134, 13.209], [8.063, 5.678, 14.588], [5.721, 3.499, 13.336], [7.171, 0.446, 15.418], [9.891, 6.133, 16.282], [8.913, 8.553, 15.972], [8.11, 2.884, 14.984], [7.235, 8.237, 13.681], [9.109, 10.471, 16.19], [1.12, 9.321, 14.742], [5.77, 3.002, 20.012]]}, "structure_after_r2SCAN": {"cell_angstrom": [10.5, 10.5, 29.0], "elements": "Si O O O O O Si O O O O O Si Si O Si O O O Si O O O Si O Si Si Si O O Si Si O Si Si Si O O O Si Si O Si O O Si O O O O O Si O Si O O O O Si O Si O Si O O O O O O O O O O O O O O O Hf Hf O O O O O Hf Hf Hf Hf O O O O O O O Hf O Hf Hf O Hf O Hf Hf O O O O O Hf O O O O O O Hf O O O Hf O O Hf Hf O Hf O O Hf O Hf Hf O Hf O O O O O O Hf Hf O Sc O O Mo Sc O O O O Sc Mo O O O O O O O O Sc Sc Sc", "tags": "11011111001111111000010010000111011000100000100000101010101000101110011111122212122121211121221121222221222111211212211212111112221221221112221111111111111111111111111", "positions_angstrom": [[0.141, 3.015, 11.174], [2.73, 5.31, 12.96], [5.498, 1.942, 7.617], [7.509, 6.62, 17.52], [2.099, 2.675, 17.438], [3.574, 8.055, 9.636], [2.548, 6.901, 9.212], [3.165, 9.408, 14.056], [8.62, 5.064, 6.518], [3.021, 6.167, 7.824], [3.477, 0.622, 12.0], [10.416, 2.337, 12.632], [4.943, 8.664, 10.238], [0.407, 1.64, 13.987], [4.278, 4.175, 11.226], [5.671, 3.506, 11.708], [6.942, 4.258, 11.05], [2.45, 4.68, 5.615], [6.457, 4.384, 7.846], [3.416, 8.642, 6.078], [3.221, 0.674, 7.257], [8.229, 5.7, 9.117], [1.993, 8.897, 6.874], [6.089, 3.212, 6.795], [0.573, 2.727, 15.271], [8.752, 9.887, 7.14], [2.376, 6.126, 6.309], [6.188, 8.374, 7.629], [5.011, 3.895, 5.792], [3.618, 1.814, 9.706], [2.754, 4.702, 11.454], [4.471, 1.025, 10.816], [9.232, 0.253, 5.84], [8.272, 5.082, 10.601], [1.966, 3.443, 16.004], [0.744, 7.982, 7.401], [3.233, 3.182, 7.61], [9.786, 8.64, 7.312], [1.088, 7.567, 8.931], [7.53, 5.58, 7.633], [8.826, 3.444, 6.419], [0.48, 1.343, 7.458], [0.002, 1.269, 5.898], [3.533, 9.895, 5.048], [2.414, 5.85, 10.4], [3.462, 3.5, 6.011], [7.404, 2.807, 5.947], [4.726, 8.61, 7.012], [8.807, 0.345, 8.459], [3.287, 2.171, 5.104], [0.704, 7.864, 13.536], [3.953, 1.818, 8.159], [1.906, 1.002, 13.97], [2.821, 0.724, 5.651], [1.672, 3.527, 11.196], [9.991, 2.781, 5.491], [9.968, 0.379, 14.307], [9.069, 2.975, 7.961], [8.855, 7.295, 16.891], [6.768, 6.92, 7.211], [9.789, 1.638, 8.518], [0.836, 6.633, 6.471], [3.413, 0.467, 13.603], [7.237, 9.408, 6.966], [5.006, 10.263, 10.016], [10.369, 1.914, 10.005], [4.74, 1.037, 14.259], [3.229, 7.18, 5.397], [1.272, 0.677, 5.137], [9.593, 4.219, 10.903], [0.079, 4.961, 14.012], [6.159, 8.239, 9.244], [8.762, 5.408, 20.257], [2.484, 7.392, 18.432], [7.082, 3.852, 18.848], [9.914, 5.402, 23.885], [1.857, 5.407, 23.924], [7.425, 3.659, 22.116], [1.448, 6.303, 14.346], [0.709, 0.152, 23.505], [0.667, 2.504, 19.591], [9.951, 3.651, 21.927], [1.858, 8.901, 23.924], [1.63, 5.017, 16.301], [4.658, 5.413, 23.866], [7.846, 0.307, 19.558], [3.289, 8.906, 22.39], [5.92, 5.05, 17.737], [2.411, 3.667, 19.423], [0.639, 10.424, 16.47], [4.66, 1.913, 23.868], [0.832, 4.973, 19.049], [9.951, 7.153, 21.928], [4.7, 7.158, 21.907], [4.373, 9.739, 17.767], [9.677, 7.516, 18.337], [8.542, 5.409, 22.412], [9.524, 3.658, 17.425], [8.541, 1.909, 22.412], [0.709, 7.154, 23.506], [7.427, 7.161, 22.116], [5.95, 0.161, 23.499], [4.658, 8.91, 23.864], [9.422, 4.253, 15.468], [0.71, 3.653, 23.506], [2.171, 0.153, 22.106], [4.699, 3.656, 21.911], [4.452, 3.949, 18.64], [6.076, 6.371, 19.654], [3.517, 2.082, 20.244], [5.951, 3.66, 23.499], [8.455, 2.045, 20.293], [3.179, 5.369, 20.312], [7.098, 5.411, 23.929], [3.772, 8.832, 20.318], [2.173, 3.656, 22.109], [9.914, 8.909, 23.884], [0.912, 6.462, 17.751], [5.718, 4.262, 15.891], [1.86, 1.902, 23.924], [7.095, 9.804, 17.795], [5.951, 7.161, 23.496], [4.667, 6.651, 17.627], [8.123, 8.945, 20.256], [4.123, 6.977, 19.666], [7.931, 7.045, 19.628], [5.308, 8.878, 15.598], [3.29, 1.906, 22.392], [7.101, 1.912, 23.934], [7.423, 0.162, 22.118], [0.817, 1.075, 18.089], [7.098, 8.912, 23.93], [3.289, 5.408, 22.392], [6.167, 2.397, 15.032], [2.17, 7.156, 22.105], [8.541, 8.912, 22.41], [2.127, 0.081, 18.987], [9.267, 0.658, 18.143], [1.584, 7.722, 16.014], [4.698, 0.159, 21.911], [9.918, 1.903, 23.88], [9.949, 0.149, 21.925], [9.446, 3.67, 19.399], [3.987, 0.143, 19.622], [3.711, 6.759, 14.863], [4.788, 8.13, 13.717], [5.713, 1.95, 11.273], [3.206, 3.4, 15.023], [5.837, 10.302, 16.631], [3.558, 7.961, 16.67], [5.94, 1.022, 19.541], [8.293, 6.366, 11.652], [5.339, 1.536, 16.799], [5.065, 8.343, 11.789], [4.374, 4.894, 14.379], [7.399, 6.642, 13.24], [5.684, 6.171, 13.204], [8.006, 5.722, 14.59], [5.674, 3.524, 13.336], [7.113, 0.47, 15.407], [9.84, 6.172, 16.281], [8.825, 8.58, 15.973], [8.076, 2.916, 14.944], [7.195, 8.286, 13.662], [9.049, 10.502, 16.154], [1.081, 9.355, 14.72], [5.666, 3.022, 20.005]]}, "run_times": ["melt and quench of 2 cells with the learned potential PET-MAD, 64 runs (167 atoms): 2,486 to 5,265 s each on 4 vCPUs (AMD EPYC, Intel Xeon).", "r²SCAN relaxation, 127 runs (167 atoms): 100 to 968 s each on 16 vCPUs (AMD EPYC, Intel Xeon).", "HSE06 single point, 4 runs (167 atoms): 435 to 449 s each on 16 vCPUs (AMD EPYC)."]}